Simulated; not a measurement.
{"formula": "Nb3Fe8Pt", "space_group": "P3m1", "property": "plasma frequency and Fermi velocity", "method": {"name": "r²SCAN", "program": "The DFT code and BoltzTraP2 26.3.1", "known_error": "In our tests on 28 metals, its plasma frequencies missed the measured ones by 13% in the median and were mostly too high, most of all in the magnets Fe and FeSn, at 1.7 and 2.6 times the measured."}, "notes": ["BoltzTraP2 interpolated the bands from 1117 irreducible k-points. The sums over the Fermi surface are at 300 K, without spin–orbit coupling. The plasma frequency is Drude's, unscreened. All electrons are taken to have one mean free path λ, which isn't calculated. Correlations that make electrons heavier are left out.", "These are the figures of the magnetic order that is given, and can change much with that order.", "The remaining notes are on the crystal's structure and ground state.", "r²SCAN puts the magnetic metals Cr, Fe and Co too low in energy beside many of their compounds, so one that has been made can seem unstable, most of all where that element is among its competing phases.", "r²SCAN can give a metal moments that are too large, or that the real one lacks, and can choose the wrong order."], "caution": "The crystal's structure or ground state is in some doubt; see the notes after the results.", "structure": {"cell": {"a": 4.85, "c": 7.896}, "sites": [["Nb", "1a", 0, 0, 0], ["Nb", "1a", 0, 0, 0.3876], ["Nb", "1b", "1/3", "2/3", 0.5233], ["Fe", "1c", "2/3", "1/3", 0.4475], ["Fe", "1c", "2/3", "1/3", 0.9494], ["Fe", "3d", 0.4976, 0.5024, 0.1993], ["Fe", "3d", 0.8351, 0.1649, 0.6989], ["Pt", "1b", "1/3", "2/3", 0.8935]], "relaxed_in": "r²SCAN", "starting_structure": "a calculated one from the Alexandria database"}, "values": {"plasma_frequency_eV": 2.17, "rms_fermi_velocity_1e5_m_per_s": 1.52, "resistivity_times_mean_free_path_1e-16_ohm_m2": 17.6, "lowest_plasma_frequency_eV": 2.0, "highest_plasma_frequency_eV": 2.25, "resistivity_times_mean_free_path_along_best_axis_1e-16_ohm_m2": 16.4, "resistivity_times_mean_free_path_along_worst_axis_1e-16_ohm_m2": 20.3, "spin_polarisation_of_current_percent": 1}, "ground_state": {"method": "r²SCAN", "program": "dft", "energy_above_hull_meV_per_atom": 68, "magnetic_order": "ferrimagnetic"}, "notes_on_the_results": {"notes": ["The plasma frequency is 2.25 eV in the ab plane and 2.00 along c, with a root mean square of 2.17.", "The resistivity times λ is 16.4 × 10⁻¹⁶ Ω m² in the ab plane and 20.3 along c, with a harmonic mean of 17.6.", "The mean plasma frequency is 1.54 eV for the majority spin and 1.52 eV for the minority spin, which add in squares. In these sums the two spins have 0.58 and 0.46 states per eV and atom, with root-mean-square velocities of 1.45 and 1.60 × 10⁵ m/s. With one relaxation time, the current's spin polarisation is 1%, in favour of the majority spin.", "The remaining notes are on the crystal's structure and ground state.", "Another structure of this formula, one from OQMD in space group R3m, lies 17 meV per atom below the crystal."]}, "run_times": {"this_property": ["r²SCAN single point with band energies, 11 runs (12 atoms, 800 k-points, spin-polarised): from 33 s (bands at 69 k-points) to 89 s (bands at 320 k-points) on 16 vCPUs (AMD EPYC), summing to 12 min.", "BoltzTraP2, band interpolation and Boltzmann transport, 4 runs (12 atoms): from 7 s (19 bands, 69 irreducible k-points) to 15 s (19 bands, 1,117 irreducible k-points) on 4 vCPUs (AMD EPYC), summing to 38 s.", "Together these used 3.1 vCPU-hours."]}}